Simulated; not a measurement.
{"what": "The least recoil energy that knocks F off a surface, as in sputtering and in the ion step of plasma atomic layer etching", "surface": "bare Ru(0001), then modified (added F: 1 in the cell, or 1.3 per nm²)", "kick": "It's given to the F atom, along the outward normal.", "series": "Other records change the material, its ending, the modifier, its coverage, the kicked atoms or the angle.", "method": "Born–Oppenheimer molecular dynamics in plane-wave PAW DFT, with r²SCAN in VASP, a cutoff of 400 eV and no dipole correction. It has a shifted 2×2 mesh, Gaussian smearing of 0.2 eV, whose free energy it follows, and the PAW files F and Ru.", "search": "The kicked atoms are given one common velocity, and the rest start still, at 0 K. Velocity Verlet moves them on VASP's forces, with no thermostat and a time step that keeps each move under about 0.1 Å. As bonds stretch, the electrons are solved again from spin-polarised starts, and a lower state is taken. A trial near the threshold then goes back to about where that state became the lower. The energy that it still gains is added to the outward motion of the kicked atoms and their ligands. A trial ends once the leading atom has turned back, or has come clear, with whatever it carries, by 2.5 Å more than the covalent radii's sum and at least 4 Å, or by 0.8 Å less once it's over the whole slab and pulled by under 0.2 eV/Å. One that does neither in 1.6 ps or 700 steps, or that nears the slab's next image, counts as not leaving. One that is clear counts as leaving if it has energy to spare. That is its kinetic energy along the normal, less the binding that remains and the numerical drift of the total energy, of which a hot molecule, or one with atoms that weren't kicked, is charged only its rise's share. The binding comes from the slab and the fragment calculated apart, each neutral and as it stands. Kicks are tried until one that takes it off and one that doesn't lie within 6%. That assumes that a stronger kick never does less, which can fail where the atom runs into others or can take them with it. Where that seemed likely, a weaker kick was tried too.", "limits": "This is one site and one direction, and counts only the first flight. What leaves is taken to be neutral, and the electrons stay in their lowest state that was found. Their total spin is free to change, which a real flight may be too quick for, and would then cost more. There are no vibrations, which would spread the threshold, and no spin–orbit coupling, which would lower it for a heavy open-shell atom. It isn't the ion energy at which sputtering begins, since an ion passes on only part of its energy, and that has to be turned outwards.", "check_against_measurements": "Three thresholds in r²SCAN were checked against electron-beam damage. A threshold's largest part is the energy to free an atom, which was checked by 24 elements' cohesive energies, without zero-point or spin–orbit terms. In r²SCAN those are a mean of 0.36 eV (6%) off, and the differences between elements 0.51 eV (25%), of which 94% have the right sign. The three thresholds meet the marks that were set beforehand, but those differences miss theirs, of 20%, so a comparison between elemental solids is rough. Its bonds to other elements weren't checked.", "slab": "Ru₆₀F, over 76 Å². The slab was cut from the bulk crystal, with 5 atomic layers. The lowest 2 are held at the bulk's places. The modified layer is the lowest, in r²SCAN+rVV10 in our DFT code, of those that learned potentials proposed after 7,084 trial structures. A plasma leaves a layer that is less ordered, and often thicker. Its lattice is r²SCAN+rVV10's, from our DFT code. Its free atoms were relaxed in r²SCAN in VASP, to a largest force of 0.04 eV/Å.", "threshold_in_r²SCAN": {"eV": 4.22, "between_eV": [4.098, 4.323], "found": "where the spare energy vanishes, by interpolation", "the_F_leaves_just_above_it_as": "F", "ratio_to_the_frozen_removal_energy": 1.01}, "doubts": ["Some of these results are doubtful; see the notes after them."], "the_kicked_atoms": {"about": "In r²SCAN, before the kick. Bonds are judged by distance, up to 1.25 times the covalent radii's sum, but none is counted between a compound's cations, and only one for an H on a non-metal. Bader's charges scatter by about 0.1 e between like atoms.", "kicked_mass_Da": 19.0, "depth_of_the_F_under_the_highest_atom_Å": 0.0, "bonds_to_the_rest_Å": {"F–Ru": [2.25, 2.27, 2.27]}, "Bader_charges_e": {"the_kicked_F": -0.67, "mean_of_the_atoms_that_hold_it": {"Ru": 0.13}}}, "frozen_removal_energy": {"about": "The energy to take the kicked atoms far away with every atom frozen, theirs and the slab's, as single points on the r²SCAN structure. The slab and the free atoms are each neutral, and each the lowest that a few starting spins led to. The other methods start from r²SCAN's electronic states, and only rVV10 has long-range dispersion. Nothing relaxes, so it's more than a desorption energy.", "eV": {"r²SCAN": 4.17, "r²SCAN+rVV10": 4.26, "PBEsol": 4.53, "RPBE": 3.82}, "the_methods": "agree that it costs energy", "spread_eV": 0.71, "spread_%_of_r²SCAN's": 17.0, "moments_in_r²SCAN_μB": {"free F": 1, "the slab that is left": 0.19}}, "trials_in_r²SCAN": [{"kick_eV": 4.098, "outcome": "F comes clear, but would fall back", "after_fs": 70, "steps_calculated": 31, "highest_rise_Å": 2.73, "kinetic_energy_along_the_normal_eV": 0.65, "binding_that_remains_eV": 0.74, "spare_eV": -0.12, "gained_by_changes_of_spin_state_eV": 0.03, "drift_of_the_total_energy_%_of_the_kick": 0.7}, {"kick_eV": 4.323, "outcome": "F leaves", "after_fs": 65, "steps_calculated": 31, "highest_rise_Å": 2.75, "kinetic_energy_along_the_normal_eV": 0.91, "binding_that_remains_eV": 0.74, "spare_eV": 0.11, "gained_by_changes_of_spin_state_eV": 0.03, "drift_of_the_total_energy_%_of_the_kick": 1.5}, {"kick_eV": 6.144, "outcome": "F leaves", "after_fs": 43, "steps_calculated": 30, "highest_rise_Å": 2.68, "kinetic_energy_along_the_normal_eV": 2.69, "binding_that_remains_eV": 0.75, "spare_eV": 1.95, "gained_by_changes_of_spin_state_eV": 0.04, "drift_of_the_total_energy_%_of_the_kick": -0.1}], "the_slowest_flight_that_left": {"about": "In r²SCAN, after the kick of 4.323 eV. The rise, the kinetic energy and the pull are along the normal, for the centre of mass of the kicked atoms with any ligands that hung on them, less any that have broken away. Their moment is that within the PAW spheres, which hold only part of it.", "columns": ["fs", "rise_Å", "kinetic_energy_eV", "the_cell's_potential_energy_eV", "pull_back_eV_per_Å", "moment_μB"], "rows": [[8.32, 0.53, 3.54, 0.77, 2.28, 0.0], [18.07, 1.06, 2.39, 1.91, 2.01, 0.0], [27.94, 1.5, 1.64, 2.67, 1.44, 0.0], [42.37, 2.04, 1.14, 3.17, 0.6, 0.42], [58.95, 2.57, 0.96, 3.39, 0.26, 0.48]], "hardest_pull_eV_per_Å": 2.3, "at_a_rise_of_Å": 0.62, "as_F_comes_clear": {"angle_from_the_normal_deg": 0, "kinetic_energy_of_its_sideways_motion_eV": 0.0, "kinetic_energy_of_the_slab_eV": 0.04, "largest_move_of_an_atom_of_the_slab_Å": 0.05}}, "least_energy_of_a_particle_that_could_give_the_kick": {"about": "By the kinematics of one elastic head-on collision, from the r²SCAN threshold. They hold only for one direct hit from behind the atom, as by an electron that has crossed a thin foil, and aren't thresholds for a plasma's ions.", "an_ion_eV": {"He": 7.33, "Ne": 4.22, "Ar": 4.82, "Kr": 6.99, "Xe": 9.54}, "an_electron_keV": 35.3}, "tests_of_the_method": {"The frozen removal energy in r²SCAN on a shifted 4×4 mesh": {"eV": 4.15, "difference_eV": -0.03, "difference_%": -0.6}}, "structure": {"about": "In Å, with atoms counted from 0.", "cell": [[9.343, 0.0, 0.0], [-4.671, 8.091, 0.0], [0.0, 0.0, 24.1]], "symbols": ["Ru", "Ru", "Ru", "Ru", "Ru", "Ru", "Ru", "Ru", "Ru", "Ru", "Ru", "Ru", "Ru", "Ru", "Ru", "Ru", "Ru", "Ru", "Ru", "Ru", "Ru", "Ru", "Ru", "Ru", "Ru", "Ru", "Ru", "Ru", "Ru", "Ru", "Ru", "Ru", "Ru", "Ru", "Ru", "Ru", "Ru", "Ru", "Ru", "Ru", "Ru", "Ru", "Ru", "Ru", "Ru", "Ru", "Ru", "Ru", "Ru", "Ru", "Ru", "Ru", "Ru", "Ru", "Ru", "Ru", "Ru", "Ru", "Ru", "Ru", "F"], "positions": [[-1.557, 5.394, 2.0], [3.114, 0.0, 2.0], [0.779, 1.348, 2.0], [0.779, 4.045, 2.0], [0.779, 6.742, 2.0], [3.114, 2.697, 2.0], [3.114, 5.394, 2.0], [7.786, 0.0, 2.0], [5.45, 1.348, 2.0], [5.45, 4.045, 2.0], [-3.893, 6.742, 2.0], [-1.557, 2.697, 2.0], [-0.779, 4.045, 4.126], [-0.779, 6.742, 4.126], [1.557, 0.0, 4.126], [1.557, 2.697, 4.126], [1.557, 5.394, 4.126], [3.893, 1.348, 4.126], [3.893, 4.045, 4.126], [3.893, 6.742, 4.126], [6.228, 0.0, 4.126], [6.228, 2.697, 4.126], [-3.114, 5.394, 4.126], [-0.779, 1.348, 4.126], [-1.56, 5.392, 6.256], [3.114, -0.007, 6.264], [0.773, 1.344, 6.264], [0.775, 4.041, 6.261], [0.772, 6.739, 6.256], [3.114, 2.697, 6.264], [3.112, 5.387, 6.256], [7.785, -0.003, 6.256], [5.447, 1.343, 6.261], [5.445, 4.04, 6.256], [-3.896, 6.737, 6.261], [-1.557, 2.69, 6.256], [-0.78, 4.048, 8.41], [-0.778, 6.741, 8.43], [1.554, -0.005, 8.4], [1.554, 2.706, 8.403], [1.557, 5.401, 8.411], [3.902, 1.35, 8.403], [3.895, 4.049, 8.432], [3.893, 6.74, 8.412], [6.231, 0.0, 8.411], [6.234, 2.701, 8.411], [-3.116, 5.393, 8.412], [-0.78, 1.349, 8.429], [-1.571, 5.363, 10.471], [3.114, 0.009, 10.468], [0.787, 1.353, 10.467], [0.759, 4.07, 10.459], [0.792, 6.745, 10.471], [3.103, 2.678, 10.469], [3.111, 5.414, 10.475], [7.766, -0.027, 10.471], [5.481, 1.343, 10.458], [5.468, 4.053, 10.475], [-3.914, 6.705, 10.459], [-1.562, 2.71, 10.471], [2.336, 1.349, 12.121]], "held_atoms": [0, 1, 2, 3, 4, 5, 6, 7, 8, 9, 10, 11, 12, 13, 14, 15, 16, 17, 18, 19, 20, 21, 22, 23], "kicked_atoms": [60], "direction_of_the_kick": [0, 0, 1], "moves_of_over_0.2_Å_by_the_end_of_the_trial_at_4.323_eV": {"F 60": [0.01, 0.01, 2.75]}}, "notes_on_the_results": {"doubts": ["At 4.098 eV much binding remained where the trajectory stopped, 0.74 eV (18% of the kick). That usually means that the fragment still shares charge with the slab, which r²SCAN exaggerates. Any further loss to the slab is neglected.", "At 4.323 eV much binding remained where the trajectory stopped, 0.74 eV (17% of the kick). That usually means that the fragment still shares charge with the slab, which r²SCAN exaggerates. Any further loss to the slab is neglected."]}, "run_times": ["r²SCAN relaxation in VASP (61 atoms): 1,299 s on 32 vCPUs (Intel Xeon).", "single point in VASP (r²SCAN), 7 runs (60 to 61 atoms): 194 to 943 s each on 32 vCPUs (AMD EPYC).", "single points of a free atom or molecule in VASP, in several spin states (r²SCAN) (1 atoms): 45 s on 16 vCPUs (AMD EPYC).", "a leg of a r²SCAN trajectory in VASP, 5 runs (61 atoms): 3,462 to 6,667 s each on 32 vCPUs (AMD EPYC, Intel Xeon).", "single points in VASP (r²SCAN, r²SCAN+rVV10, PBEsol, RPBE), 2 runs (60 to 61 atoms): 277 to 379 s each on 32 vCPUs (AMD EPYC).", "single points of a free atom or molecule in VASP, in several spin states (r²SCAN, r²SCAN+rVV10, PBEsol, RPBE) (1 atoms): 59 s on 16 vCPUs (AMD EPYC).", "r²SCAN single point in VASP, with Bader's charges by critic2 (61 atoms): 242 s on 32 vCPUs (AMD EPYC)."]}